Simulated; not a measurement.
{"formula": "CeBr4", "space_group": "P2/c", "property": "relaxed structure and formation energy", "method": {"name": "r²SCAN+rVV10", "program": "dft", "known_error": "On crystals of molecules or chains in our tests, it missed measured formation enthalpies by 0.07 eV per atom and volumes by 3% on average. Its competing phases and elements may have used any of our builds. Put on one zero, their energies agreed within 0.13 meV per atom in nine of ten, but about one magnetic run in fifty ended in another state."}, "notes": ["The hull is built from a list of measured and predicted phases of these elements, in the same method. Most of those were relaxed by a learned potential and then loosely by DFT, which in a few left the potential's cell as it was.", "A label such as Br1 counts that element's sites, in the structure's order.", "The formation energy is relative to fcc Ce and solid Br₂.", "r²SCAN leaves the 4f electron of trivalent Ce at the Fermi level, which can make an insulator a metal. A partly filled 4f shell has several states in r²SCAN, and a calculation can end in one that is up to 0.1 eV per atom above the lowest.", "The gap of a halide in r²SCAN+rVV10 is typically 25 to 35% too narrow, by our tests."], "caution": "Some of these results are doubtful; see the notes after them.", "values": {"formation_energy_eV_per_atom": -1.702, "energy_above_hull_meV_per_atom": 52, "cohesive_energy_eV_per_atom": 3.76, "band_gap_eV": 1.2, "gap_is_direct": false, "least_direct_gap_eV": 1.21, "density_g_per_cm3": 4.35, "volume_Å3_per_atom": 35.1, "magnetic_order": "none", "dimensions_of_bonding": 1, "is_polar": false, "nearest_neighbours_Å": {"Ce–Br": 2.65}, "neighbours": {"Ce": "6 Br (2 at 2.65, 2 at 2.85 and 2 at 2.92 Å) [CeBr₆ octahedron, uneven bonds, angles 82 to 100°]", "Br1": "2 Ce at 2.85 and 2.92 Å (98° apart)", "Br2": "1 Ce at 2.65 Å"}, "lowest_mixture_of_other_formulas": [{"formula": "CeBr3", "space_group": "P6_3/m", "share_of_atoms": 0.8, "formation_energy_eV_per_atom": -2.185, "structure_is_from": "the Materials Project"}, {"formula": "Br2", "share_of_atoms": 0.2}], "energy_above_that_mixture_meV_per_atom": 46}, "structure": {"cell": {"a": 6.864, "b": 7.798, "c": 7.017, "beta": 110.84}, "sites": [["Ce", "2e", 0, 0.1654, 0.25], ["Br", "4g", 0.2423, 0.1144, -0.001], ["Br", "4g", 0.264, 0.384, 0.5011]], "relaxed_in": "r²SCAN+rVV10", "before_relaxation": {"source": "a calculated one from the Alexandria database", "space_group": "P2/c", "cell": {"a": 7.485, "b": 8.266, "c": 7.383, "beta": 112.86}, "sites": [["Ce", "2e", 0, 0.1495, 0.25], ["Br", "4g", 0.2212, 0.1109, 0.0094], ["Br", "4g", 0.2544, 0.3637, 0.477]]}}, "notes_on_the_results": {"notes": ["DFT reaches this structure both by itself and after a learned potential has taken the relaxation's first steps. No distortion of lower symmetry was looked for, except any that an order of spins or orbitals brings, so the crystal may be unstable against one.", "Through its 6 Br, Ce shares edges with 2 Ce.", "The strongest bonds, judged by their lengths, form chains, and the shortest contact between those is Br–Br at 3.72 Å.", "The crystal lies 52 meV per atom above another structure of this formula, one built by analogy with a form of ThBr₄, in space group I4_1/a. That structure has a formation energy of −1.754 eV per atom and 29.7 Å³ per atom, and is listed with 10 atoms in its primitive cell. On its own mesh of k-points, that structure's gap is 0.5 eV in r²SCAN+rVV10 (a full calculation, which looks between those k-points, may find it up to 1 eV narrower, or closed).", "No moments survive from a start with parallel spins.", "The band gap is indirect, from a point near k = (0.28, 0, −0.39) to the zone-boundary point k = (0.5, 0.5, 0). The least direct gap lies at a point near k = (0.36, 0, −0.47). Here k is in the reciprocal axes of the conventional cell.", "Its Ce comes out tetravalent, with no moment, which is doubtful in a compound without N, O, F or Cl: in our tests Ce was trivalent in all 30 such compounds that had a gap and a measured structure, though most of their formulas ask for that. So the real crystal, if it exists, may have moments on Ce, and then a narrower gap or none, whatever the method's usual error."]}, "run_times": {"relaxation_and_ground_state": ["The learned potential PET-MAD, first guess at the structure, which DFT may not use (10 atoms): 9 s on 4 vCPUs (AMD EPYC).", "r²SCAN+rVV10 single point, 2 runs (10 atoms, spin-polarised): 24 s (3×3×3 k-mesh) and 26 s (36 k-points) on 4 vCPUs (Intel Xeon).", "r²SCAN+rVV10 relaxation, 2 runs (10 atoms): 14 s (120 k-points, 2 steps) and 15 s (36 k-points, 8 steps) on 16 vCPUs (Intel Xeon).", "r²SCAN+rVV10 relaxation, 2 runs (10 atoms, 16 k-points): 12 s (5 steps) and 17 s (6 steps) on 4 vCPUs (Intel Xeon).", "r²SCAN+rVV10 single point with band energies (10 atoms, 36 k-points, bands at 77 k-points): 11 s on 16 vCPUs (Intel Xeon).", "r²SCAN+rVV10 single point with band energies (10 atoms, 36 k-points, bands at 24 k-points): 17 s on 4 vCPUs (Intel Xeon).", "Together these used 18 vCPU-minutes."]}}